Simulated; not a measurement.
{"formula": "BaCa2ZnSe4", "space_group": "Cmcm", "property": "infrared spectrum", "method": {"name": "r²SCAN+rVV10, from the harmonic vibrations at Γ and the Born charges, with the response to a field in r²SCAN", "program": "dft", "known_error": "In our tests of r²SCAN on 200 measured infrared and Raman lines of 41 crystals, half of the frequencies were within 1.6% and nine in ten within 7%, soft ones worst, but no intensity was compared with a measurement."}, "notes": ["By symmetry, the optical modes are 7Ag + 5B1g + 2B2g + 7B3g, seen in Raman spectra alone; 8B1u + 8B2u + 5B3u, seen in infrared spectra alone; and 3Au, seen in neither.", "Only a few kinds of bond are examined in naming a mode's motion, so it may also stretch others.", "The lines are at their harmonic, transverse frequencies, and a negative one is imaginary. Stability away from Γ wasn't calculated. Intensities are areas, averaged over directions and for a mole of the formula as it's written. A relative one has the largest as 100, and is null where symmetry forbids the line. Brackets give the direction of the field that is absorbed. Only the main shares of the kinetic energy are given.", "The remaining notes are on the crystal's structure and ground state.", "The gap in r²SCAN+rVV10 is typically 20 to 30% too narrow, by our tests."], "caution": "Some of these results are doubtful; see the notes after them.", "values": {"infrared_active_lines": 21, "strongest_line_cm-1": null, "as_calculated_for_the_unstable_structure": {"strongest_line_cm-1": 202, "its_intensity_km_per_mol": 375, "total_intensity_km_per_mol": 1943, "highest_polar_longitudinal_frequency_cm-1": 264, "lines": [{"frequency_cm-1": -28, "symmetry": "B1u (∥ c)", "relative_intensity": 10, "raman_active": false, "kinetic_energy": "Se 62%, Ba 31%"}, {"frequency_cm-1": 46, "symmetry": "B1g", "relative_intensity": null, "raman_active": true, "kinetic_energy": "Ba 42%, Se 40%, Zn 15%"}, {"frequency_cm-1": 50, "symmetry": "Ag", "relative_intensity": null, "raman_active": true, "kinetic_energy": "Ba 44%, Se 37%, Zn 18%"}, {"frequency_cm-1": 53, "symmetry": "B2u (∥ b)", "relative_intensity": 3, "raman_active": false, "kinetic_energy": "Se 91%"}, {"frequency_cm-1": 55, "symmetry": "B3g", "relative_intensity": null, "raman_active": true, "kinetic_energy": "Ba 83%, Se 17%"}, {"frequency_cm-1": 59, "symmetry": "Au", "relative_intensity": null, "raman_active": false, "kinetic_energy": "Se 71%, Ca 29%"}, {"frequency_cm-1": 70, "symmetry": "B1u (∥ c)", "relative_intensity": 9, "raman_active": false, "kinetic_energy": "Se 74%, Ca 17%"}, {"frequency_cm-1": 83, "symmetry": "B3u (∥ a)", "relative_intensity": 3, "raman_active": false, "kinetic_energy": "Se 42%, Ba 28%, Ca 20%"}, {"frequency_cm-1": 87, "symmetry": "B1g", "relative_intensity": null, "raman_active": true, "kinetic_energy": "Zn 47%, Se 33%, Ba 20%"}, {"frequency_cm-1": 87, "symmetry": "B3u (∥ a)", "relative_intensity": 0, "raman_active": false, "kinetic_energy": "Zn 41%, Ba 33%, Se 26%"}, {"frequency_cm-1": 89, "symmetry": "B1u (∥ c)", "relative_intensity": 2, "raman_active": false, "kinetic_energy": "Ba 41%, Se 38%"}, {"frequency_cm-1": 91, "symmetry": "B2g", "relative_intensity": null, "raman_active": true, "kinetic_energy": "Se 90%"}, {"frequency_cm-1": 93, "symmetry": "B2u (∥ b)", "relative_intensity": 4, "raman_active": false, "kinetic_energy": "Se 47%, Ba 21%, Ca 20%"}, {"frequency_cm-1": 96, "symmetry": "B3g", "relative_intensity": null, "raman_active": true, "kinetic_energy": "Se 63%, Zn 35%"}, {"frequency_cm-1": 103, "symmetry": "B3g", "relative_intensity": null, "raman_active": true, "kinetic_energy": "Se 63%, Ca 19%, Zn 17%"}, {"frequency_cm-1": 105, "symmetry": "B1g", "relative_intensity": null, "raman_active": true, "kinetic_energy": "Se 54%, Ba 37%"}, {"frequency_cm-1": 107, "symmetry": "Ag", "relative_intensity": null, "raman_active": true, "kinetic_energy": "Ba 44%, Se 28%, Zn 21%"}, {"frequency_cm-1": 109, "symmetry": "B2u (∥ b)", "relative_intensity": 14, "raman_active": false, "kinetic_energy": "Ba 47%, Se 38%"}, {"frequency_cm-1": 110, "symmetry": "Au", "relative_intensity": null, "raman_active": false, "kinetic_energy": "Se 92%"}, {"frequency_cm-1": 116, "symmetry": "B3u (∥ a)", "relative_intensity": 23, "raman_active": false, "kinetic_energy": "Se 81%, Ba 15%"}, {"frequency_cm-1": 120, "symmetry": "B1u (∥ c)", "relative_intensity": 0, "raman_active": false, "kinetic_energy": "Se 91%"}, {"frequency_cm-1": 122, "symmetry": "B3g", "relative_intensity": null, "raman_active": true, "kinetic_energy": "Se 73%"}, {"frequency_cm-1": 132, "symmetry": "Ag", "relative_intensity": null, "raman_active": true, "kinetic_energy": "Se 80%"}, {"frequency_cm-1": 139, "symmetry": "B1u (∥ c)", "relative_intensity": 20, "raman_active": false, "kinetic_energy": "Se 73%"}, {"frequency_cm-1": 145, "symmetry": "B2u (∥ b)", "relative_intensity": 21, "raman_active": false, "kinetic_energy": "Se 82%"}, {"frequency_cm-1": 153, "symmetry": "Ag", "relative_intensity": null, "raman_active": true, "kinetic_energy": "Se 56%, Ca 38%"}, {"frequency_cm-1": 167, "symmetry": "B1g", "relative_intensity": null, "raman_active": true, "kinetic_energy": "Ca 86%"}, {"frequency_cm-1": 167, "symmetry": "B2g", "relative_intensity": null, "raman_active": true, "kinetic_energy": "Ca 90%"}, {"frequency_cm-1": 170, "symmetry": "B2u (∥ b)", "relative_intensity": 23, "raman_active": false, "kinetic_energy": "Se 68%, Ca 31%"}, {"frequency_cm-1": 172, "symmetry": "B3u (∥ a)", "relative_intensity": 63, "raman_active": false, "kinetic_energy": "Se 62%, Zn 37%", "motion": "stretches Zn–Se"}, {"frequency_cm-1": 173, "symmetry": "B1g", "relative_intensity": null, "raman_active": true, "kinetic_energy": "Se 61%, Zn 37%", "motion": "stretches Zn–Se"}, {"frequency_cm-1": 178, "symmetry": "B2u (∥ b)", "relative_intensity": 0, "raman_active": false, "kinetic_energy": "Se 47%, Zn 33%, Ca 20%"}, {"frequency_cm-1": 182, "symmetry": "B1u (∥ c)", "relative_intensity": 15, "raman_active": false, "kinetic_energy": "Ca 64%, Se 28%"}, {"frequency_cm-1": 191, "symmetry": "B3g", "relative_intensity": null, "raman_active": true, "kinetic_energy": "Ca 73%, Se 24%"}, {"frequency_cm-1": 193, "symmetry": "Au", "relative_intensity": null, "raman_active": false, "kinetic_energy": "Ca 63%, Se 37%"}, {"frequency_cm-1": 193, "symmetry": "B3u (∥ a)", "relative_intensity": 96, "raman_active": false, "kinetic_energy": "Ca 62%, Se 37%"}, {"frequency_cm-1": 196, "symmetry": "Ag", "relative_intensity": null, "raman_active": true, "kinetic_energy": "Ca 63%, Se 28%"}, {"frequency_cm-1": 202, "symmetry": "B1u (∥ c)", "relative_intensity": 100, "raman_active": false, "kinetic_energy": "Ca 62%, Se 37%"}, {"frequency_cm-1": 210, "symmetry": "B2u (∥ b)", "relative_intensity": 92, "raman_active": false, "kinetic_energy": "Ca 50%, Se 31%, Zn 19%"}, {"frequency_cm-1": 224, "symmetry": "B1u (∥ c)", "relative_intensity": 16, "raman_active": false, "kinetic_energy": "Se 43%, Zn 43%", "motion": "stretches Zn–Se"}, {"frequency_cm-1": 225, "symmetry": "B3g", "relative_intensity": null, "raman_active": true, "kinetic_energy": "Ca 93%"}, {"frequency_cm-1": 229, "symmetry": "Ag", "relative_intensity": null, "raman_active": true, "kinetic_energy": "Se 59%, Ca 23%, Zn 17%", "motion": "stretches Zn–Se"}, {"frequency_cm-1": 236, "symmetry": "Ag", "relative_intensity": null, "raman_active": true, "kinetic_energy": "Ca 63%, Zn 23%"}, {"frequency_cm-1": 238, "symmetry": "B3g", "relative_intensity": null, "raman_active": true, "kinetic_energy": "Se 53%, Zn 43%", "motion": "stretches Zn–Se"}, {"frequency_cm-1": 256, "symmetry": "B2u (∥ b)", "relative_intensity": 5, "raman_active": false, "kinetic_energy": "Se 44%, Ca 43%"}]}}, "structure": {"cell": {"a": 4.196, "b": 14.193, "c": 14.485}, "sites": [["Ba", "4c", 0, 0.1139, 0.25], ["Ca", "8f", 0, 0.3706, 0.0529], ["Zn", "4c", 0, 0.8395, 0.25], ["Se", "4a", 0, 0, 0], ["Se", "4c", 0, 0.4365, 0.25], ["Se", "8f", 0, 0.265, 0.6184]], "relaxed_in": "r²SCAN+rVV10", "starting_structure": "a calculated one from the Alexandria database"}, "ground_state": {"method": "r²SCAN+rVV10", "program": "dft", "energy_above_hull_meV_per_atom": 35, "magnetic_order": "none"}, "notes_on_the_results": {"notes": ["The second strongest line, at 193 cm⁻¹, is 96% as strong as the strongest, so a small error could make them change places. No line or strength counts as a value, since the structure is unstable.", "The Born charges, as means over directions and each element's atoms, are 2.69 for Ba, 2.34 for Ca, 1.92 for Zn and −2.32 for Se. A line's dipole needn't follow from the mean Born charges, since their principal values run from −2.95 to −1.82 for Se.", "An imaginary frequency means that in r²SCAN+rVV10 the crystal would distort along that vibration. Moving the atoms along the vibration at 28i cm⁻¹ would lower the space group to Cmc2_1."]}, "run_times": {"this_property": ["r²SCAN+rVV10 finite-difference Γ-point phonons with their ground state (16 atoms, 48 k-points): 88 s on 16 vCPUs (AMD EPYC).", "r²SCAN DFPT permittivity and Born charges with their ground state (16 atoms, 48 k-points, further k-points of its own for the field's response): 45 s on 16 vCPUs (Intel Xeon).", "Together these used 35 vCPU-minutes."]}}